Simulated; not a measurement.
{"formula": "V6IrPt", "space_group": "Pm-3", "property": "optical response and colour of a metal", "method": {"name": "r²SCAN", "program": "dft", "known_error": "In our tests on 21 metals, its reflectance near 633 nm missed the measured one by 4 percentage points in the median, but by 19 to 28 in copper, TiN and AuAl₂, and in an earlier test by 38 in VN."}, "notes": ["The spectrum is that of independent particles, without local fields or spin–orbit coupling. The free electrons' damping isn't calculated, but taken as 0.1 eV. The transitions between bands are smeared by 0.1 eV, and their lifetimes, which would smooth peaks and dips, are left out.", "A reflectance is a flat surface's at normal incidence, and the colour is that of its mirror reflection in daylight. They and ε are means over polarisations. The film is free-standing and has that mean ε, and the sunlight is AM1.5G. The sphere is far smaller than the wavelength, and a value for a range is a mean over photon energy.", "The lowest plasmon is taken as the first energy at which ε₁ rises through zero with an ε₂ under 2, or under 5 if that zero is sharp. The strongest peak of energy loss can lie far higher. Over 8 eV ε₁ often grazes zero, so the plasmon can be many eV wide, and another zero could have counted. Its energy hasn't been tested against measurement."], "structure": {"cell": {"a": 4.769}, "sites": [["V", "6f", 0.2482, 0, 0.5], ["Ir", "1a", 0, 0, 0], ["Pt", "1b", 0.5, 0.5, 0.5]], "relaxed_in": "r²SCAN", "starting_structure": "a calculated one from the Open Quantum Materials Database"}, "values": {"unscreened_plasma_energy_of_free_electrons_eV": 3.53, "lowest_plasmon_eV": 11.38, "interband_onset_eV": null, "reflectance_percent": {"450 nm": 64, "550 nm": 67, "633 nm": 68, "650 nm": 68}, "permittivity_at_633_nm": {"ε1": -8.1, "ε2": 41}, "interband_ε2": {"0.5 eV": 95, "0.75 eV": 78, "1 eV": 51, "1.25 eV": 51, "1.5 eV": 54, "2 eV": 40, "3 eV": 17, "5 eV": 8.8}, "plasmonic_quality_−ε1/ε2_at_633_nm": 0.2, "colour_CIELAB": {"L*": 85, "a*": 0, "b*": 3, "C*": 3}, "sunlight_absorbed_by_an_opaque_piece_percent": 33, "daylight_through_a_10_nm_film_percent": 12, "absorption_of_a_small_sphere_in_water_um2_per_um3": {"400 to 700 nm": 10, "700 to 1350 nm": 2.7}, "mean_interband_ε2_from_800_to_2500_nm": 63}, "ground_state": {"method": "r²SCAN", "program": "dft", "energy_above_hull_meV_per_atom": 4, "magnetic_order": "none"}, "notes_on_the_results": {"notes": ["The mean ε₁ first rises through zero at 0.62 eV, but with an ε₂ of 91 that is too damped to count as a plasmon. The lowest zero that is sharp, or has little loss, is the plasmon at 11.38 eV.", "Up to 8 eV, the mean ε₂ of the transitions between bands has a local peak of 23 at 3.8 eV. It is already over 1 at 0.3 eV, the lowest energy that is looked at, so no onset is given. A clear window, in which it stays under 1 just above the plasmon, is looked for only where the plasmon lies under 5 eV.", "Between 0.5 and 5 eV, a small sphere of it in water absorbs with its most prominent peak at 3.28 eV, where its cross-section for each volume is 22 μm² per μm³ and ε is −1.7 + 16i. By 5 eV that cross-section has risen further, to 58. The sphere's plasmon needs ε₁ near −3.5 and a small ε₂."]}, "run_times": {"this_property": ["r²SCAN single point with independent-particle optics (8 atoms, 9×9×9 k-mesh, 133 bands, k·p interpolation between the k-points): 56 s on 4 vCPUs (AMD EPYC)."]}}